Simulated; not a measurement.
{"formula": "PrNi2In", "space_group": "Pmma", "property": "plasma frequency and Fermi velocity", "method": {"name": "r²SCAN", "program": "Our DFT code and BoltzTraP2 26.3.1", "known_error": "In our tests on 28 metals, its plasma frequencies missed the measured ones by 13% in the median and were mostly too high, most of all in the magnets Fe and FeSn, at 1.7 and 2.6 times the measured."}, "notes": ["BoltzTraP2 interpolated the bands from 1512 irreducible k-points. The sums over the Fermi surface are at 300 K, without spin–orbit coupling. The plasma frequency is Drude's, unscreened. All electrons are taken to have one mean free path λ, which isn't calculated. Correlations that make electrons heavier are left out.", "The remaining notes are on the crystal's structure and ground state.", "Pr is calculated as trivalent, with its 4f electrons held in the core, so their moment and levels are left out. Its PAW file is pslibrary's, regenerated with an added f projector that was set by agreement with VASP."], "values": {"plasma_frequency_eV": 3.62, "rms_fermi_velocity_1e5_m_per_s": 4.2, "resistivity_times_mean_free_path_1e-16_ohm_m2": 17.0, "lowest_plasma_frequency_eV": 3.15, "highest_plasma_frequency_eV": 3.93, "resistivity_times_mean_free_path_along_best_axis_1e-16_ohm_m2": 14.6, "resistivity_times_mean_free_path_along_worst_axis_1e-16_ohm_m2": 21.8}, "structure": {"cell": {"a": 5.208, "b": 4.062, "c": 7.152}, "sites": [["Pr", "2e", 0.25, 0, 0.2763], ["Ni", "2b", 0, 0.5, 0], ["Ni", "2e", 0.25, 0, 0.8964], ["In", "2f", 0.25, 0.5, 0.6637]], "relaxed_in": "r²SCAN", "starting_structure": "a calculated one from the Materials Project"}, "ground_state": {"method": "r²SCAN", "program": "our DFT code", "energy_above_hull_meV_per_atom": 0, "magnetic_order_without_4f_moments": "none"}, "notes_on_the_results": {"notes": ["The plasma frequency is 3.93 eV along b, 3.73 along a and 3.15 along c, with a root mean square of 3.62. On their own k-mesh, these sums have 0.54 states per eV and atom at the Fermi level.", "The resistivity times λ is 14.6 × 10⁻¹⁶ Ω m² along b, 16.0 along a and 21.8 along c, with a harmonic mean of 17.0."]}, "run_times": {"this_property": ["Our DFT code, r²SCAN single point with band energies (8 atoms, 280 k-points, bands at 96 k-points): 22 s on 4 vCPUs (AMD EPYC).", "Our DFT code, r²SCAN single point with band energies, 7 runs (8 atoms, 280 k-points): from 11 s (bands at 320 k-points) to 20 s (bands at 756 k-points) on 16 vCPUs (AMD EPYC), summing to 1.7 min.", "BoltzTraP2, band interpolation and Boltzmann transport, 4 runs (8 atoms, 7 bands): from 3 s (96 irreducible k-points) to 15 s (1,512 irreducible k-points) on 4 vCPUs (AMD EPYC), summing to 27 s.", "Together these used 30 vCPU-minutes."]}}